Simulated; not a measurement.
{"formula": "Ca19Ag8N7", "space_group": "Fm-3m", "property": "electron–phonon coupling and superconductivity", "method": {"name": "An attempt at harmonic phonons and their coupling to the electrons by linear response in r²SCAN, without spin–orbit coupling", "program": "dft", "known_error": "In our tests, several metals that have been made had an imaginary phonon in PBEsol, and of the 48 that didn't, three had one in r²SCAN."}, "caution": "The crystal's structure or ground state is in some doubt; see the notes after the results.", "values": {"electron_phonon_coupling_lambda": null, "superconducting_temperature_K": null}, "structure": {"cell": {"a": 14.475}, "sites": [["Ca", "4a", 0, 0, 0], ["Ca", "24e", 0.3349, 0, 0], ["Ca", "48h", 0, 0.1648, 0.1648], ["Ag", "32f", 0.3223, 0.3223, 0.3223], ["N", "4b", 0.5, 0.5, 0.5], ["N", "24e", 0.174, 0, 0]], "relaxed_in": "r²SCAN", "starting_structure": "a measured one from the Crystallography Open Database"}, "ground_state": {"method": "r²SCAN", "program": "dft", "energy_above_hull_meV_per_atom": 54, "magnetic_order": "none"}, "notes_on_the_results": {"notes": ["No value is given. In r²SCAN it has an imaginary harmonic phonon, of 4.4i meV at Γ. The crystal may distort, or be held by its atoms' own motion, or the functional may be wrong. A mode this small can also come from too few k-points. Over the three modes of that frequency, Ca has 90% of the atoms' mean square displacement. Of the mean square motion between Ca and its nearest neighbours (N), nearly all is across the bonds.", "The remaining notes are on the crystal's structure and ground state.", "Its volume ends 5% smaller than in the measured structure from which it began, which is beyond the usual error."]}, "run_times": {"this_property": ["r²SCAN single point (34 atoms, 16 k-points): 11 s on 4 vCPUs (AMD EPYC).", "r²SCAN single point (34 atoms, 5×5×5 k-mesh): 13 s on 16 vCPUs (AMD EPYC).", "r²SCAN relaxation (34 atoms, 4×4×4 k-mesh, 2 steps): 14 s on 16 vCPUs (AMD EPYC).", "r²SCAN DFPT electron–phonon coupling with its ground state, Boltzmann resistivity and Eliashberg equations, stopped early after an imaginary phonon (34 atoms, 32 k-points, 4-point q-mesh): 4.6 min on 60 vCPUs (Intel Xeon).", "Together these used 4.7 vCPU-hours."]}}